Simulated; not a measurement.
{"fragment": "Al(N(CH3)2)Cl2", "formula": "AlC2H6NCl2", "face": "NiAl(110)", "about": "Part of a network of reactions for the thermal atomic layer deposition of NiAl on itself. The slab was cut from the crystal at rev-vdW-DF2's lattice (a = 2.881 Å), and is 6.2 Å thick, with its lowest 50% of atoms held and Al and Ni outermost. In rev-vdW-DF2 it had the lowest surface energy of 8 endings of 5 low-index faces that aren't polar, each in its smallest cell, at chemical potentials midway between those of the film's equilibria with its two neighbouring solids. In rev-vdW-DF2's tests of this slab with Cl, CO and an adatom, a finer k-mesh than the energies' moved an energy of adsorption by up to 0.02 eV (1.2%), a wider cell (where the site was the same) by 0.01 eV (1.1%), and more held layers by 0.04 eV (2.9%), where the percentages are of those energies' mean size.", "method": "Plane-wave PAW DFT. rev-vdW-DF2 made the structures and vibrations, from starts that learned potentials proposed, and r²SCAN+rVV10, optB88-vdW and RPBE are single points on those structures. optB88-vdW is close kin to rev-vdW-DF2, so their agreement shows little, and RPBE has no dispersion, so it binds large fragments too weakly. A star marks what is adsorbed. Each fragment is alone in its cell on a clean face, where a film that grows is crowded and rough. Energies are electronic, with no zero-point energy unless they say so. The slab is Al32Ni32, with its lowest 32 atoms held, in a cell of 0.94 nm² by 22.5 Å, with a dipole correction. Its k-mesh is 2×2 shifted for structures and 3×3 for energies, which are extrapolated from a Gaussian smearing of 0.2 eV. Each energy had a search for lower electronic states. rev-vdW-DF2's also tested for a magnet, and the other methods have spin only where it found one. Free molecules and solids were relaxed in rev-vdW-DF2 too, in cells and meshes of their own, and each method has one cutoff for them and the slab. Atoms count as bonded within 1.22 times the sum of their covalent radii plus 0.1 Å, and hollows of different stacking aren't told apart. Wavenumbers are with the slab held still, so by the reduced mass the stretch of a bond to one of its atoms is too low, by up to about half where that atom is much the lighter.", "search": "The learned potential PET-MAD relaxed 112 starts, which were made by docking it at random sites. It then tried 96 changes to the lowest. Another learned potential relaxed 144 more starts. DFT relaxed 5 of the proposed structures.", "known_errors": ["Against 9 binding energies of H, O and small molecules on Ru, Rh and Ir, derived from measurements, the mean absolute error was 0.33 eV (29% of the mean size) in rev-vdW-DF2, 0.49 (43%) in r²SCAN+rVV10, 0.33 (29%) in optB88-vdW and 0.29 (25%) in RPBE. In rev-vdW-DF2, all of them were too strong. RPBE's error is mostly that of NH₃ and two alkanes, which it binds too weakly or not at all. In rev-vdW-DF2, 7 differences between them of over 0.2 eV (0.61 on average) were 25% off, and 100% had the right sign. So rev-vdW-DF2 missed our pass mark (0.2 eV and 25%, with differences under 50% off and 85% right in sign). Trends between faces are barely tested. No measured case had a halogen, a precursor or a large ligand, or was on Mo or a compound.", "In all 26 whole reactions that were checked against tabulated enthalpies (of metal halides, carbonyls and RuO₄), all four methods put the way from the gaseous precursor to the film too far uphill, by a mean 1.6 to 1.9 eV a molecule (47% to 57% of the mean size). Their spread doesn't show this error, and how it's shared among the steps is unknown.", "A random 75 early fragments were searched again, about three times as hard and from another seed. In rev-vdW-DF2 that found a state over 0.1 eV lower (3% of a mean formation energy) in 6 of them, by at most 0.8 eV. The larger ones among them had had about 50 to 65 starts on PET-MAD, where later ones have 112."], "first_starts_that_became_something_else_on_PET-MAD": {"Al(N(CH3)2)Cl* + Cl*": 8}, "adsorption_energy_eV": {"reaction": "Al(N(CH3)2)Cl2(g) → Al(N(CH3)2)Cl2*", "rev-vdW-DF2": -2.18, "r²SCAN+rVV10": -2.35, "optB88-vdW": -2.26, "RPBE": -0.91, "range": "1.44 eV, 75% of their mean size (0.17 eV without RPBE)", "signs": "agree"}, "formation_energy_eV": {"reaction": "Al(solid) + 2 CH4(g) + NH3(g) + 2 HCl(g) → Al(N(CH3)2)Cl2* + 3.5 H2(g)", "rev-vdW-DF2": -2.72, "r²SCAN+rVV10": -2.73, "optB88-vdW": -3.1, "RPBE": -0.89, "range": "2.21 eV, 94% of their mean size (0.38 eV without RPBE)", "signs": "agree"}, "desorption": {"about": "Whole, by detailed balance with an ideal gas, assuming that every collision sticks with no barrier, on 15 sites a nm². It may react sooner. The adsorbate's atoms vibrate harmonically on a rigid slab, with imaginary modes and those under 50 cm⁻¹ raised to that, which understates the entropy of what is loosely bound.", "°C": [200, 300, 400], "rev-vdW-DF2_zero_point_change_on_adsorbing_eV": 0.03, "free_energy_of_adsorption_at_10_Pa_eV": {"rev-vdW-DF2": [-0.76, -0.48, -0.2], "r²SCAN+rVV10": [-0.94, -0.65, -0.37], "optB88-vdW": [-0.84, -0.56, -0.28], "RPBE": [0.5, 0.79, 1.07]}, "log10_rate_constant_per_s": {"rev-vdW-DF2": [-4.3, -0.4, 2.3], "r²SCAN+rVV10": [-6.1, -2.0, 1.0], "optB88-vdW": [-5.1, -1.1, 1.7], "RPBE": [9.2, 10.7, 11.7], "range": [15.3, 12.7, 10.7], "range_without_RPBE": [1.8, 1.6, 1.3]}}, "in_rev-vdW-DF2": {"bonded": "Al to 2 Al and 1 Ni; N to 1 Al; Cl to 1 Al", "bonds_to_the_slab_Å": {"Al1–Ni(s)": [2.34], "Al1–Al(s)": [2.89, 3.14], "N6–Al(s)": [2.05], "Cl11–Al(s)": [2.54]}, "own_bonds_Å": {"Al1–N6": 1.96, "C2–N6": 1.49, "N6–C7": 1.48, "Al1–Cl11": 2.28, "Al1–Cl12": 2.15}, "bader_charge_e": -0.29, "bader_charges_e": {"Al1": 2.22, "C2": 0.28, "N6": -1.49, "C7": 0.28, "Cl11": -0.84, "Cl12": -0.82}, "work_function_eV": {"clean": 4.89, "with_it": 4.88}, "d_band_centre_of_the_bonded_atoms_when_clean_eV": -1.53, "largest_move_of_a_slab_atom_Å": 0.33, "wavenumbers_cm-1": "38 59 65 76 123 132 146 185 193 208 248 252 290 341 361 442 478 520 876 1012 1074 1085 1136 1204 1385 1413 1417 1434 1436 1451 2899 2912 2961 2980 2996 2999", "poses_and_their_eV_above_it_on_the_structures_mesh": [["Al to 2 Al and 1 Ni; N to 1 Al; Cl to 1 Al", 0.0], ["Al to 2 Al and 1 Ni; N to 1 Al; Cl to 1 Al", 0.03]], "structure_Å": "Al1 0.00 0.00 2.11; C2 1.97 -1.91 3.07; H3 2.71 -1.22 2.62; H4 1.84 -1.63 4.12; H5 2.37 -2.93 3.00; N6 0.67 -1.82 2.35; C7 -0.28 -2.75 3.01; H8 -1.26 -2.72 2.51; H9 -0.40 -2.49 4.07; H10 0.11 -3.79 2.95; Cl11 -2.20 0.07 2.68; Cl12 0.98 1.31 3.50; Al(s) -2.44 0.26 0.16; Al(s) 0.87 -2.11 0.33; Ni(s) 0.05 0.28 -0.21"}, "run_times": ["a search for a fragment's poses with the learned potential PET-MAD (76 atoms): 308 s on 16 vCPUs (AMD EPYC).", "relaxations with a learned potential, and not DFT (76 atoms): 10 s on one shared H100.", "rev-vdW-DF2 relaxation of a slab, 6 runs (64 to 76 atoms): 23 to 110 s each on 16 vCPUs (AMD EPYC, Intel Xeon).", "rev-vdW-DF2 single point on a slab, with a search for lower electronic states, 3 runs (64 to 76 atoms): 11 to 188 s each on 16 vCPUs (AMD EPYC).", "r²SCAN+rVV10 single point on a slab, with a search for lower electronic states, 2 runs (64 to 76 atoms): 71 to 356 s each on 16 vCPUs (AMD EPYC, Intel Xeon).", "optB88-vdW single point on a slab, with a search for lower electronic states, 2 runs (64 to 76 atoms): 18 to 73 s each on 16 vCPUs (AMD EPYC, Intel Xeon).", "RPBE single point on a slab, with a search for lower electronic states, 2 runs (64 to 76 atoms): 17 to 35 s each on 16 vCPUs (AMD EPYC, Intel Xeon).", "rev-vdW-DF2 force constants of an adsorbate by finite differences in the DFT code, 2 runs (76 atoms): 360 to 410 s each on 16 vCPUs (AMD EPYC)."]}